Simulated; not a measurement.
{"formula": "NiRhTaO6", "space_group": "P4_2nm", "property": "lattice thermal conductivity", "of": {"temperature_K": 600}, "method": {"name": "the phonons' Boltzmann equation with three-phonon, four-phonon and isotope scattering but none by spins, and wave-like tunnelling between branches, on forces from r²SCAN+U", "program": "The DFT code, phono3py 4.13 and FourPhonon 1.3, with our own scripts for the force constants", "known_error": "In our test of r²SCAN near 300 K on 7 crystals with such strongly damped phonons, it was typically a factor of 1.4 from the measured value, and mostly too low. None of those was a metal or a magnet, or held hydrogen."}, "notes": ["The crystal is taken as perfectly ordered, and any mixing of its elements on one kind of site, as in a solid solution, would usually lower the conductivity, and greatly if their masses differ widely.", "The conductivity is a mean over directions, for the perfect lattice as it is at 0 K, whether or not that survives to this temperature.", "The force constants were fitted to the forces in 40 randomly displaced supercells, with Born charges found by perturbation theory with PBEsol+U, on the crystal as relaxed in that, with a U of 6.2 eV on Ni and 3.5 eV on Rh.", "The forces are those of the antiferromagnetic state that was calculated, at 0 K. Heat that the spins carry is left out, and so is their scattering of phonons. That scattering would lower the lattice's part, above all where the spins are disordered. In our test at 300 K, MnF₂, MnO and MnTe, and NiO and Fe₂O₃ with a U, came out at 0.7 to 1.4 times their measured conductivities, but Cr₂O₃ at 3.4 times.", "The strongest bonds set the cubic forces' share, which says little of a loosely held atom.", "The carriers' medians are weighted by the heat that each mode carries, and that of the free path needn't be the product of the other two. These medians follow whichever modes still carry the heat, so more scattering can raise them.", "Branches are counted from the lowest at each wavevector.", "The phonons' mesh has 405 wavevectors, and a listed mode's share of the heat is that of all its equivalent wavevectors together. The modes nearest Γ also stand for the longer waves that the mesh misses, so their shares, and those of the lowest frequencies, depend on the mesh.", "Tunnelling between branches is in the conductivity, and is left out of the shares of the heat and of the medians.", "The heat capacity and the diffusivity too are the vibrations' alone.", "Wavevectors q are in the reciprocal axes of the conventional cell.", "The values leave out spin–orbit coupling.", "The remaining notes are on the crystal's structure and ground state.", "The magnetic orders were compared without spin–orbit coupling, which is strong on Rh, and can change which is lowest.", "r²SCAN+U can choose the wrong magnetic order, or give one to a crystal that really has none."], "caution": "Some of these results are doubtful; see the notes after them.", "structure": {"cell": {"a": 4.615, "c": 9.118}, "sites": [["Ni", "2a", 0, 0, 0], ["Rh", "2a", 0, 0, 0.3345], ["Ta", "2a", 0, 0, 0.6662], ["O", "4c", 0.1942, 0.1942, 0.5011], ["O", "4c", 0.1971, 0.1971, 0.1715], ["O", "4c", 0.207, 0.207, 0.8279]], "relaxed_in": "r²SCAN+U (U = 2.4 eV on Ni)", "starting_structure": "a calculated one from the Alexandria database"}, "values": {"conductivity_W_per_m_K": 3.1, "conductivity_by_axis_W_per_m_K": {"a": 3.0, "b": 3.0, "c": 3.4}, "isotopically_pure_conductivity_W_per_m_K": 3.1, "conductivity_in_100_nm_grains_W_per_m_K": 2.4, "conductivity_by_axis_within_one_100_nm_grain_W_per_m_K": {"a": 2.4, "b": 2.4, "c": 2.4}, "frequency_below_which_heat_is_carried_in_100_nm_grains_cm-1": {"50%": 81, "90%": 253}, "percent_of_heat_by_the_lowest_three_branches_in_100_nm_grains": 55, "lattice_thermal_diffusivity_mm2_per_s": 0.87, "isochoric_heat_capacity_MJ_per_m3_K": 3.54, "heat_carriers": {"median_free_path_nm": 29, "median_speed_km_per_s": 3.3, "median_lifetime_ps": 7.0, "percent_of_heat_capacity_that_carries_half_the_heat": 0.29}, "frequency_below_which_heat_is_carried_cm-1": {"50%": 62, "90%": 215}, "percent_of_heat_by_frequency_cm-1": {"0 to 50": 39, "50 to 100": 33, "100 to 150": 11, "150 to 200": 5, "200 to 250": 4, "250 to 300": 2, "300 to 350": 2, "over 350": 3}, "percent_of_heat_by_branch": {"1": 23, "2": 16, "3": 27, "4": 4, "5": 10, "6": 2, "7 to 54": 18}, "modes_that_carry_the_most_heat": [{"branch": 3, "at": "q = (1/9, 0, 0)", "equivalent_wavevectors": 4, "frequency_cm-1": 47, "speed_km_per_s": 5.7, "lifetime_ps": 15, "percent_of_heat": 7.8}, {"branch": 3, "at": "q = (1/9, 0, 1/5)", "equivalent_wavevectors": 8, "frequency_cm-1": 70, "speed_km_per_s": 5.9, "lifetime_ps": 8.3, "percent_of_heat": 7.7}, {"branch": 1, "at": "q = (1/9, 0, 0)", "equivalent_wavevectors": 4, "frequency_cm-1": 28, "speed_km_per_s": 3.4, "lifetime_ps": 30, "percent_of_heat": 5.5}, {"branch": 3, "at": "q = (0, 0, 1/5)", "equivalent_wavevectors": 2, "frequency_cm-1": 51, "speed_km_per_s": 6.8, "lifetime_ps": 16, "percent_of_heat": 5.3}, {"branch": 1, "at": "q = (0, 0, 1/5)", "equivalent_wavevectors": 2, "frequency_cm-1": 26, "speed_km_per_s": 3.5, "lifetime_ps": 43, "percent_of_heat": 3.6}, {"branch": 2, "at": "q = (0, 0, 1/5)", "equivalent_wavevectors": 2, "frequency_cm-1": 26, "speed_km_per_s": 3.5, "lifetime_ps": 43, "percent_of_heat": 3.6}, {"branch": 1, "at": "q = (1/9, 0, 1/5)", "equivalent_wavevectors": 8, "frequency_cm-1": 34, "speed_km_per_s": 3.0, "lifetime_ps": 15, "percent_of_heat": 3.6}, {"branch": 2, "at": "q = (1/9, 0, 1/5)", "equivalent_wavevectors": 8, "frequency_cm-1": 46, "speed_km_per_s": 4.0, "lifetime_ps": 7.5, "percent_of_heat": 3.2}], "heat_capacity_weighted_anharmonic_linewidth_percent_of_frequency": 4.9, "cubic_forces_at_classical_thermal_displacements_percent_of_harmonic": 21, "four_phonon_percent_of_heat_carrying_phonons_scattering": 14, "tunnelling_percent_of_conductivity": 19}, "ground_state": {"method": "r²SCAN+U", "program": "dft", "energy_above_hull_meV_per_atom": 77, "magnetic_order": "antiferromagnetic"}, "notes_on_the_results": {"notes": ["The conductivity would be 15% higher without four-phonon scattering, and unchanged in the relaxation-time approximation.", "Our own correction for the longest sound waves, which phono3py's mesh samples poorly, gives 16% of the conductivity.", "The grains' walls are taken to scatter every phonon. The conductivity in grains includes 0.60 W/(m K) of tunnelling, which was calculated again with the walls' scattering added to the modes' widths. The values by axis within one grain include tunnelling.", "Tunnelling isn't calculated again for the mean values without four-phonon scattering and with one isotope of each element, but is held at 0.60 W/(m K).", "By the fitted force constants, the lowest optical mode at Γ is 72 cm⁻¹, moving the atoms mostly perpendicular to c, with 79% of its kinetic energy on Ta and 13% on Rh; and the lowest mode of the waves that double the cell, at Z, is 54 cm⁻¹, moving the atoms mostly perpendicular to c, with 65% of its kinetic energy on Ta and 18% on Rh. A mode can be low because its atoms are heavy, so these shares needn't show which atom is held most loosely.", "At 600 K its phonons are strongly damped. Heat then also shifts their frequencies, which is left out, and can change the value by a third or more.", "A separate calculation of its harmonic spectrum, by frozen waves, found no imaginary mode at its own wavevectors.", "The remaining notes are on the crystal's structure and ground state.", "The crystal has moments on Rh, which has no U, and in our tests on such compounds the gap in r²SCAN+U was typically a third of HSE06's."]}, "run_times": {"this_property": ["Drawing of randomly displaced supercells: 4 s on 4 vCPUs (AMD EPYC).", "r²SCAN+U single point, 42 runs (spin-polarised): from 2.5 min (108 atoms, 18 k-points) to 8.8 min (180 atoms, 16 k-points) on 16 vCPUs (AMD EPYC), summing to 3.7 h.", "r²SCAN+U single point, 2 runs (180 atoms, 48 k-points, spin-polarised): 9.2 to 12 min each on 32 vCPUs (AMD EPYC).", "PBEsol+U single point, 6 runs (36 atoms, 32 k-points, spin-polarised): 25 to 49 s each on 4 vCPUs (AMD EPYC), summing to 3.6 min.", "PBEsol+U single point, 2 runs (36 atoms, spin-polarised): 21 s (128 k-points) and 22 s (100 k-points) on 16 vCPUs (AMD EPYC).", "PBEsol+U search for the lowest filling of the orbitals (36 atoms, 9 k-points, spin-polarised, light settings): 60 s on 4 vCPUs (AMD EPYC).", "PBEsol+U relaxation (36 atoms, 75 k-points, spin-polarised, 8 steps): 37 s on 16 vCPUs (AMD EPYC).", "PBEsol+U single point with band energies, 2 runs (36 atoms, 100 k-points, spin-polarised): 42 s (bands at 9 k-points) and 43 s (bands at 39 k-points) on 16 vCPUs.", "PBEsol+U DFPT permittivity and Born charges with their ground state (36 atoms, 100 k-points, further k-points of its own for the field's response, spin-polarised): 79 s on 16 vCPUs (AMD EPYC).", "phono3py and FourPhonon, phonon Boltzmann transport with three-phonon scattering and randomly sampled four-phonon processes, after a fit of force constants to given forces (18 atoms, 405 three-phonon q-points): 3.8 min on 16 vCPUs (AMD EPYC).", "Together these used 73 vCPU-hours."]}}